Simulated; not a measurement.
{"formula": "SrZrTeO6", "space_group": "P-31c", "property": "orbital make-up of the electronic states", "method": {"name": "r²SCAN, with Löwdin's projections of the states", "program": "our DFT code", "known_error": "In our tests on 61 crystals, our DFT code and VASP agreed within 0.05 eV on a centre and 1 point on a share nine times in ten, but another choice of orbitals often changes a share by 10 to 60% of itself, and typically moves a centre by 0.1 eV, or by 0.3 for an early metal's d and 0.7 for a metal's p."}, "notes": ["Our DFT code projects the states on free atoms' orbitals, made orthogonal by Löwdin's method, and our own script averages over energy, so counts and shares are approximate.", "A shell's centre is the mean energy of the middle 80% of its filled states, over all its element's atoms, and its marks are the means around their 10% and 90% points. Its count includes its share of the bonds, so a formally empty shell has one too.", "What a shell has below the lowest energy that is counted, as in the 2s bands of N, O and F, is left out, so its count can be short.", "Energies are from the valence-band top, and states are counted down to −12 eV, or −17 for Te 5s. A shell may have gaps between its marks, so its centre is a mean and needn't be a level. Weight in a distant band can pull a mark far out, and the centre too.", "The shares of the highest filled and the lowest empty state are means over any states that are degenerate with them. Those within 0.3 eV can differ, since a flatter band nearby can outweigh that state.", "The rest of the states lies in shells that aren't named, such as most elements' outer s, or in no orbital, as between the atoms. Most metals' empty p shells aren't projected on, so their neighbours' counts and shares take in part of that weight.", "The empty d shell of Sr is projected on for the shares, and not for the counts.", "The d shell of Sr is wide enough to take in part of the neighbours' states, so its weight in the filled states can be too high.", "These states are calculated without spin–orbit coupling, which would split Te 5p.", "The remaining notes are on the crystal's structure and ground state.", "The gap in r²SCAN is typically 20 to 30% too narrow, by our tests."], "structure": {"cell": {"a": 5.418, "c": 10.512}, "sites": [["Sr", "2b", 0, 0, 0], ["Zr", "2c", "1/3", "2/3", 0.25], ["Te", "2d", "2/3", "1/3", 0.25], ["O", "12i", 0.0242, 0.3891, 0.6465]], "relaxed_in": "r²SCAN", "starting_structure": "a calculated one from the Alexandria database"}, "values": {"filled_shells": {"Zr 4d": {"electrons_per_atom": 1.7, "centre_eV": -2.65, "lower_mark_eV": -4.9, "upper_mark_eV": -0.9}, "Te 5s": {"electrons_per_atom": 0.7, "centre_eV": -8.54, "lower_mark_eV": -8.7, "upper_mark_eV": -8.3}, "Te 5p": {"electrons_per_atom": 1.2, "centre_eV": -4.76, "lower_mark_eV": -5.0, "upper_mark_eV": -4.0}, "O 2p": {"electrons_per_atom": 5.0, "centre_eV": -1.76, "lower_mark_eV": -4.6, "upper_mark_eV": -0.4}}, "shares_within_0.3_eV_of_the_valence_band_top_percent": {"O 2p": 96, "Sr 4d": 1, "Zr 4d": 1, "the rest": 2}, "shares_within_0.3_eV_of_the_conduction_band_bottom_percent": {"Zr 4d": 33, "O 2p": 25, "Te 5s": 22, "the rest": 19}, "shares_of_the_highest_filled_state_percent": {"O 2p": 98, "the rest": 2}, "shares_of_the_lowest_empty_state_percent": {"Zr 4d": 25, "O 2p": 23, "Te 5s": 21, "the rest": 31}}, "ground_state": {"method": "r²SCAN", "program": "our DFT code", "energy_above_hull_meV_per_atom": 21, "magnetic_order": "none"}, "run_times": {"this_property": ["Our DFT code, r²SCAN single point with density of states, 2 runs (18 atoms, 108 k-points, 864-point k-mesh for the density of states): 19 to 21 s each on 16 vCPUs (AMD EPYC).", "Of these, the runs added for the analysis of the shells (methods run: r²SCAN) used 5.1 vCPU-minutes.", "Of these, the runs added for the analysis of the band edges (methods run: r²SCAN) used 5.6 vCPU-minutes.", "A calculation may also rest on runs that weren't added for it."]}}